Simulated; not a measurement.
{"formula": "TiAuSn", "space_group": "P6_3mc", "property": "magnetic moments under pressure", "method": {"name": "r²SCAN, from cells of slightly less and more volume with the shape and atoms relaxed, at 0 K", "program": "dft", "known_error": "In our tests of r²SCAN on three strongly magnetic metals, the net moment's fall with pressure was within 12% of the measured one in two of them, but three times too small in YFe₂, and in 29 crystals whose d ln m/d ln V was 1 or more, another meta-GGA found no magnetic order in half, and typically differed by a factor of two in the rest."}, "notes": ["The values leave out spin–orbit coupling.", "The remaining notes are on the crystal's structure and ground state.", "r²SCAN puts grey tin, the reference for Sn, about 0.1 eV per atom too far below white tin, the metal (against the real difference in Mehl et al., arXiv:2010.07168). So a metal's formation energy can be about 0.1 eV too high for each Sn atom, as our fit to measured intermetallics also finds, with a wide scatter. That changes its energy above the hull only where elemental Sn is a competing phase.", "r²SCAN can give a metal moments that are too large, or that the real one lacks, and can choose the wrong order."], "caution": "The crystal's structure or ground state is in some doubt; see the notes after the results.", "structure": {"cell": {"a": 4.566, "c": 6.536}, "sites": [["Ti", "2a", 0, 0, 0], ["Au", "2b", "1/3", "2/3", 0.1857], ["Sn", "2b", "1/3", "2/3", 0.7645]], "relaxed_in": "r²SCAN", "starting_structure": "a guess, made by putting other elements into a known structure and scaling its cell"}, "values": {"log_moment_slope_with_log_volume": 1.46, "hydrostatic_bulk_modulus_GPa": 72.4}, "ground_state": {"method": "r²SCAN", "program": "dft", "energy_above_hull_meV_per_atom": 112, "magnetic_order": "antiferromagnetic"}, "notes_on_the_results": {"notes": ["With 2% less and more volume (steps of 0.02 in ln V), and the shape and atoms relaxed, in the same magnetic order, the pressure changes by +1.47 and −1.42 GPa, which is a bulk modulus of 72.4 GPa. Each 1% of volume changes a by 0.05% and c by 0.89%.", "The integral of the spin density's size, which is 0.46 μB per atom, changes by −3.24% when squeezed and by +2.59% when stretched, so d ln m/d ln V is 1.46.", "The remaining notes are on the crystal's structure and ground state.", "In its magnetic order, a distortion strains the crystal by up to 0.5% and shifts atoms by up to 0.01 Å, which is averaged out in the structure that is given."]}, "run_times": {"this_property": ["r²SCAN relaxation in a fixed cell, 8 runs (12 atoms, 400 k-points, spin-polarised): from 35 s (2 steps) to 2.6 min (5 steps) on 16 vCPUs, summing to 11 min."]}}